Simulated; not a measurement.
{"fragment": "CH3C(CH2)NH2", "formula": "C3H7N", "face": "Cu(111)", "about": "Part of a network of reactions for the thermal atomic layer deposition of Cu on itself. The slab was cut from the crystal at rev-vdW-DF2's lattice (a = 3.608 Å), and is 6.2 Å thick, with its lowest 50% of atoms held. In rev-vdW-DF2's tests of this slab with Cl, CO and an adatom, a finer k-mesh than the energies' moved an energy of adsorption by up to 0.02 eV (1.4%), a wider cell (where the site was the same) by 0.03 eV (2.2%), and more held layers by 0.04 eV (3.0%), where the percentages are of those energies' mean size.", "method": "Plane-wave PAW DFT. rev-vdW-DF2 made the structures and vibrations, from starts that learned potentials proposed, and r²SCAN+rVV10, optB88-vdW and RPBE are single points on those structures. optB88-vdW is close kin to rev-vdW-DF2, so their agreement shows little, and RPBE has no dispersion, so it binds large fragments too weakly. A star marks what is adsorbed. Each fragment is alone in its cell on a clean face, where a film that grows is crowded and rough. Energies are electronic, with no zero-point energy unless they say so. The slab is Cu64, with its lowest 32 atoms held, in a cell of 0.90 nm² by 22.5 Å, with a dipole correction. Its k-mesh is 2×2 shifted for structures and 4×4 shifted for energies, which are extrapolated from a Gaussian smearing of 0.2 eV. Each energy had a search for lower electronic states. rev-vdW-DF2's also tested for a magnet, and the other methods have spin only where it found one. Free molecules and solids were relaxed in rev-vdW-DF2 too, in cells and meshes of their own, and each method has one cutoff for them and the slab. Atoms count as bonded within 1.22 times the sum of their covalent radii plus 0.1 Å, and hollows of different stacking aren't told apart. Wavenumbers are with the slab held still, so by the reduced mass the stretch of a bond to one of its atoms is too low, by up to about half where that atom is much the lighter.", "search": "The learned potential PET-MAD relaxed 112 starts, which were made by docking it at random sites. It then tried 64 changes to the lowest. Another learned potential relaxed 144 more starts. DFT relaxed 5 of the proposed structures.", "known_errors": ["Against 9 binding energies of H, O and small molecules on Ru, Rh and Ir, derived from measurements, the mean absolute error was 0.33 eV (29% of the mean size) in rev-vdW-DF2, 0.49 (43%) in r²SCAN+rVV10, 0.33 (29%) in optB88-vdW and 0.29 (25%) in RPBE. In rev-vdW-DF2, all of them were too strong. RPBE's error is mostly that of NH₃ and two alkanes, which it binds too weakly or not at all. In rev-vdW-DF2, 7 differences between them of over 0.2 eV (0.61 on average) were 25% off, and 100% had the right sign. So rev-vdW-DF2 missed our pass mark (0.2 eV and 25%, with differences under 50% off and 85% right in sign). Trends between faces are barely tested. No measured case had a halogen, a precursor or a large ligand, or was on Mo or a compound.", "A random 75 early fragments were searched again, about three times as hard and from another seed. In rev-vdW-DF2 that found a state over 0.1 eV lower (3% of a mean formation energy) in 6 of them, by at most 0.8 eV. The larger ones among them had had about 50 to 65 starts on PET-MAD, where later ones have 112."], "adsorption_energy_eV": {"reaction": "CH3C(CH2)NH2(g) → CH3C(CH2)NH2*", "rev-vdW-DF2": -0.85, "r²SCAN+rVV10": -1.08, "optB88-vdW": -0.91, "RPBE": 0.05, "range": "1.13 eV, 156% of their mean size (0.23 eV without RPBE)", "signs": "differ, but only by RPBE's"}, "formation_energy_eV": {"reaction": "3 CH4(g) + NH3(g) → CH3C(CH2)NH2* + 4 H2(g)", "rev-vdW-DF2": 2.39, "r²SCAN+rVV10": 2.57, "optB88-vdW": 2.31, "RPBE": 3.7, "range": "1.39 eV, 51% of their mean size (0.26 eV without RPBE)", "signs": "agree"}, "desorption": {"about": "Whole, by detailed balance with an ideal gas, assuming that every collision sticks with no barrier, on 15 sites a nm². It may react sooner. The adsorbate's atoms vibrate harmonically on a rigid slab, with imaginary modes and those under 50 cm⁻¹ raised to that, which understates the entropy of what is loosely bound.", "°C": [200, 300, 400], "rev-vdW-DF2_zero_point_change_on_adsorbing_eV": 0.03, "free_energy_of_adsorption_at_10_Pa_eV": {"rev-vdW-DF2": [0.39, 0.63, 0.87], "r²SCAN+rVV10": [0.16, 0.4, 0.65], "optB88-vdW": [0.33, 0.57, 0.81]}, "log10_rate_constant_per_s": {"rev-vdW-DF2": [8.1, 9.5, 10.5], "r²SCAN+rVV10": [5.7, 7.5, 8.8], "optB88-vdW": [7.5, 9.0, 10.1], "range": [2.4, 2.0, 1.7]}, "unbound_at_this_structure_or_too_weakly_bound_for_a_rate_in": ["RPBE"]}, "in_rev-vdW-DF2": {"bonded": "C to 1 Cu", "bonds_to_the_slab_Å": {"C1–Cu(s)": [2.22]}, "own_bonds_Å": {"C1–C4": 1.39, "C4–C5": 1.5, "C4–N9": 1.35}, "bader_charge_e": 0.15, "bader_charges_e": {"C1": -0.14, "C4": 0.47, "C5": 0.01, "N9": -1.13}, "work_function_eV": {"clean": 5.02, "with_it": 3.96}, "d_band_centre_of_the_bonded_atoms_when_clean_eV": -2.44, "largest_move_of_a_slab_atom_Å": 0.2, "wavenumbers_cm-1": "32 47 63 97 129 146 229 409 439 469 514 549 722 809 844 973 1007 1028 1075 1344 1375 1389 1419 1425 1519 1604 2920 2975 3019 3038 3109 3397 3521", "structure_Å": "C1 0.00 0.00 2.40; H2 0.89 0.60 2.59; H3 -0.95 0.54 2.44; C4 0.02 -1.32 2.84; C5 1.30 -2.01 3.23; H6 2.17 -1.42 2.93; H7 1.37 -3.01 2.76; H8 1.31 -2.15 4.32; N9 -1.11 -2.05 2.99; H10 -1.04 -3.06 3.03; H11 -1.99 -1.69 2.62; Cu(s) 0.18 -0.29 0.20"}, "run_times": ["a search for a fragment's poses with the learned potential PET-MAD (75 atoms): 722 s on 16 vCPUs (Intel Xeon).", "relaxations with a learned potential, and not DFT (75 atoms): 19 s on one shared H100.", "rev-vdW-DF2 relaxation of a slab, 6 runs (64 to 75 atoms): 33 to 1,279 s each on 16 vCPUs (AMD EPYC, Intel Xeon).", "rev-vdW-DF2 single point on a slab, with a search for lower electronic states, 3 runs (64 to 75 atoms): 61 to 514 s each on 16 vCPUs (AMD EPYC, Intel Xeon).", "r²SCAN+rVV10 single point on a slab, with a search for lower electronic states, 2 runs (64 to 75 atoms): 156 to 228 s each on 16 vCPUs (AMD EPYC, Intel Xeon).", "optB88-vdW single point on a slab, with a search for lower electronic states, 2 runs (64 to 75 atoms): 51 to 70 s each on 16 vCPUs (AMD EPYC).", "RPBE single point on a slab, with a search for lower electronic states, 2 runs (64 to 75 atoms): 42 to 64 s each on 16 vCPUs (AMD EPYC).", "rev-vdW-DF2 force constants of an adsorbate by finite differences in the DFT code, 2 runs (75 atoms): 415 to 584 s each on 16 vCPUs (AMD EPYC)."]}